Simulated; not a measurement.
{"formula": "BaAg2SnTe4", "space_group": "I222", "property": "Bader charges", "method": {"name": "r²SCAN+rVV10, with Bader's analysis of the density", "program": "our DFT code", "known_error": "In our tests on over 100 crystals, our DFT code's and VASP's mean charges of an element differed by 0.01 e in the median, and by about 0.3 e at most, in perchlorates, where our DFT code's match a calculation with all the electrons."}, "notes": ["A Bader charge is not an oxidation state: in a salt it's usually smaller, and in an alloy it also counts how the atoms share the space.", "Our own script averages the atoms' charges, and gives any maximum of the density on a bond between two like atoms of a non-metal or metalloid to those atoms.", "Electrons between the atoms, as in an electride, count as an atom's unless the density has a maximum there.", "The values leave out spin–orbit coupling.", "The remaining notes are on the crystal's structure and ground state.", "r²SCAN+rVV10 puts Cu's and Ag's filled d levels too high, so such a compound's gap is typically 0.6 to 1.1 eV too narrow, and can close."], "caution": "The crystal's structure or ground state is in some doubt; see the notes after the results.", "structure": {"cell": {"a": 7.592, "b": 8.044, "c": 8.778}, "sites": [["Ag", "4i", 0, 0, 0.3318], ["Ba", "2b", 0.5, 0, 0], ["Sn", "2d", 0, 0.5, 0], ["Te", "8k", 0.2117, 0.2999, 0.1785]], "relaxed_in": "r²SCAN+rVV10", "starting_structure": "a calculated one, made by putting other elements into a structure from the Materials Project or the Crystallography Open Database and relaxing it with the learned potential PET-OMat"}, "values": {"mean_charges_e": {"Ag": 0.14, "Ba": 1.45, "Sn": 0.81, "Te": -0.63}, "mean_basin_volumes_Å3": {"Ag": 24.2, "Ba": 29.2, "Sn": 23.7, "Te": 41.4}}, "ground_state": {"method": "r²SCAN+rVV10", "program": "our DFT code", "energy_above_hull_meV_per_atom": 35, "magnetic_order": "none"}, "notes_on_the_results": {"notes": ["The remaining notes are on the crystal's structure and ground state.", "Another structure of this formula, one from our own calculations in space group Ama2, lies 19 meV per atom below the crystal."]}, "run_times": {"this_property": ["Our DFT code, r²SCAN+rVV10 single point with Bader charges (8 atoms, 192 k-points): 44 s on 4 vCPUs (AMD EPYC)."]}}